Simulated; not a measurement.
{"material": "amorphous SiO₂/largely crystalline HfO₂ with an oxide layer of 75% Dy and 25% Na", "family": "dipole layers between amorphous silica and largely crystalline hafnia", "design": {"dopant": "Na", "codopant": "Dy", "share": 75}, "added_cations_1e14_per_cm2": {"Dy": 5.44, "Na": 1.81}, "method": "Learned potentials made this structure. NEP89 quenched the two films, and PET-MAD relaxed them, and then, with every mass set to 25 u, melted the middle of the stack at 5000 K, held it at 3200 K for 4.5 ps, cooled it to 1400 K in 9 ps and then to 100 K, and relaxed it. r²SCAN in our DFT code at 500 eV (PAW, Γ point, dipole correction) then relaxed it for up to 12 steps, towards 0.12 eV/Å. Atoms tagged 0 stayed where the potentials put them, and those tagged 2 moved as one body. The undoped stacks' and crystalline oxides' values were calculated beforehand in our DFT code, with the same PAW files. A threshold shift is the vacuum step of a blank, which is the same stack with a layer of HfO₂, less this stack's. The learned potential is poor for open 4f shells, so it melted Y in place of Dy, and only the DFT relaxation tells the two apart. There Dy is trivalent, with its 4f electrons held in the core, so their levels are left out of the gap.", "check_against_measurements": "This method missed its check: for six elements, differences between mean shifts were 0.32 V off, where 0.25 was allowed and predicting no change gives 0.44. That supports a large change's direction, and not its size. The other quantities are unchecked. Measured with Dy alone, in other stacks: about −0.25 V from a 1 nm cap, of which an unknown share reached the interface (Van Elshocht et al., Journal of Vacuum Science and Technology B 27, 209, 2009). No measured shift was compared for Na.", "limits": "There is no silicon channel, gate metal or fixed charge, and the layer was put at the interface by hand. The potentials have no explicit long-range electrostatics. PET-MAD's energies favour large dipoles more than r²SCAN's do, so it probably exaggerates differences between layers. The slab's free faces can set its gap. The melt's height is fixed by an assumed volume for each oxide, which the added thickness mostly repeats.", "note": "This is one small glass. Its step scatters from glass to glass by 0.6 to 1.2 V, depending on the layer, so only the mean of many is a prediction. A state's shares are as our DFT code divides it among the atoms, and another division would give other shares.", "caution": "Some of these results are doubtful; see the notes after them.", "zero_of_the_shifts": "The blank only adds HfO₂ to HfO₂, which should shift nothing, yet its vacuum step lies 0.26 ± 0.05 V from that of the stack with no layer, for an unknown cause. So the zero of these shifts is unsure by about that much, and those from the blank were mostly more negative than the measured ones.", "threshold_shift_of_all_cells_V": {"mean": -0.84, "standard_error": 0.089, "cells": 127, "mean_from_the_stack_with_no_layer": -0.579}, "r2SCAN": {"vacuum_step_hafnia_less_silica_eV": -0.386, "slab_gap_eV": 4.11, "highest_filled_state_shares": {"Si": 0.01, "O": 0.96, "Hf": 0.03, "Dy": 0.01, "Na": 0.0}, "lowest_empty_state_shares": {"Si": 0.24, "O": 0.64, "Hf": 0.0, "Dy": 0.02, "Na": 0.09}, "threshold_shift_V": -1.636, "largest_force_left_eV_per_angstrom": 0.081, "dopants": {"Dy": {"effective_coordination_number": 5.04, "oxygen_bond_angstrom": 2.235, "share_of_its_oxygens_on_Si": 0.29, "share_of_its_oxygens_on_Hf": 0.79}, "Na": {"effective_coordination_number": 3.64, "oxygen_bond_angstrom": 2.382, "share_of_its_oxygens_on_Si": 1.0, "share_of_its_oxygens_on_Hf": 0.14}}, "Si_O_Si_bridges": 42, "oxygens_on_one_Si": 12, "O_O_bonds": 0}, "structure_from_the_learned_potentials": {"cell_angstrom": [10.5, 10.5, 29.0], "elements": "Si O Si O Si O Si Si O O O Si O Si O O O Si O O O O Si O Si O O O O Si O O O O O O Si Si Si Si Si O O O O O Si O O O O O O O O O Si O O O Si Si O O O Si O Si O O Si Si O O Hf Hf O O Hf O Hf O O O O Hf Hf O Hf O Hf O O Hf O O O O O Hf O Hf O O O O Hf O O O O Hf O O Hf O O Hf Hf O O Hf O Hf Hf O Hf O O O Hf O O O Hf O O O O O O Hf Hf O O O O Dy Dy O O O Dy O O Dy O Dy Na Dy Na O", "tags": "010100001111110111111101100110010010111010000111100000100001010011010010121221122121122112221112211121211111221211112211122212121221221222121222111111111111111111", "positions_angstrom": [[3.743, 9.258, 7.366], [5.188, 3.576, 11.172], [0.996, 9.025, 6.524], [3.728, 1.329, 10.733], [5.669, 6.847, 7.532], [3.729, 0.395, 7.579], [1.188, 6.043, 6.205], [9.689, 3.949, 5.973], [8.668, 0.15, 10.607], [2.878, 7.839, 12.462], [3.577, 6.215, 14.483], [8.714, 1.268, 9.412], [1.466, 7.356, 10.169], [1.473, 4.253, 11.016], [6.398, 7.084, 8.957], [6.906, 10.046, 14.46], [8.159, 5.155, 15.452], [4.168, 6.983, 13.212], [0.29, 4.548, 9.961], [1.027, 2.945, 11.837], [0.166, 3.454, 14.347], [1.684, 5.54, 11.991], [3.985, 4.706, 6.326], [6.97, 2.815, 14.949], [0.455, 2.348, 13.276], [5.349, 4.508, 5.4], [6.988, 3.467, 7.234], [8.789, 2.498, 10.482], [9.621, 1.481, 12.861], [10.188, 5.199, 8.639], [9.614, 4.097, 7.601], [6.975, 7.884, 15.8], [8.946, 6.193, 8.924], [3.477, 3.138, 6.565], [9.329, 5.771, 12.773], [4.702, 2.614, 8.646], [5.855, 4.903, 11.863], [6.838, 8.463, 14.275], [4.114, 2.795, 10.225], [4.295, 1.884, 7.262], [6.81, 4.42, 14.99], [2.595, 9.152, 6.216], [4.532, 5.652, 7.576], [8.241, 4.316, 5.268], [0.747, 9.041, 8.135], [2.768, 3.764, 10.144], [9.087, 7.276, 12.354], [8.321, 7.582, 10.929], [8.129, 8.039, 13.416], [8.18, 1.117, 6.23], [0.695, 7.567, 5.858], [9.844, 1.242, 8.239], [0.072, 10.287, 6.036], [0.232, 5.026, 5.387], [1.661, 9.926, 10.532], [2.716, 5.594, 5.801], [6.854, 4.629, 6.082], [5.634, 1.477, 6.449], [7.288, 1.22, 8.641], [6.367, 4.744, 13.39], [9.772, 1.103, 6.588], [8.491, 1.412, 11.751], [5.046, 8.304, 7.029], [3.22, 8.6, 8.759], [4.7, 6.06, 11.98], [7.657, 6.528, 9.887], [6.85, 6.189, 6.592], [1.73, 8.78, 9.429], [0.929, 5.877, 7.816], [10.278, 2.436, 5.789], [1.511, 7.149, 11.77], [7.044, 1.832, 7.144], [4.921, 1.11, 15.93], [3.084, 3.005, 21.719], [6.052, 1.269, 14.188], [1.836, 6.497, 23.306], [5.939, 4.752, 23.73], [3.06, 3.148, 15.196], [3.115, 9.877, 19.552], [0.689, 4.748, 23.732], [1.836, 2.999, 23.306], [4.038, 1.354, 19.925], [8.334, 2.999, 21.72], [10.151, 7.914, 15.709], [1.418, 0.245, 19.43], [9.748, 8.247, 22.201], [7.086, 3.0, 23.306], [7.028, 1.12, 19.578], [3.381, 4.858, 15.985], [0.691, 8.248, 23.726], [4.498, 8.251, 22.201], [5.613, 10.001, 21.916], [4.116, 3.421, 17.899], [8.699, 8.105, 17.011], [9.06, 8.205, 20.097], [0.691, 1.25, 23.729], [8.333, 6.502, 21.719], [9.544, 1.218, 20.019], [9.539, 4.711, 20.045], [8.36, 10.058, 19.564], [3.132, 4.753, 23.678], [5.71, 4.8, 18.303], [0.362, 6.496, 21.916], [9.46, 2.806, 17.981], [5.589, 4.86, 16.032], [4.082, 6.239, 17.748], [3.009, 3.244, 19.582], [7.031, 4.661, 19.889], [0.364, 3.0, 21.915], [3.082, 9.999, 21.718], [1.85, 5.033, 19.567], [9.748, 4.748, 22.203], [2.7, 9.589, 14.795], [9.66, 9.842, 17.817], [0.286, 1.196, 18.159], [4.327, 8.181, 20.086], [8.383, 1.253, 23.677], [1.835, 9.998, 23.303], [8.269, 6.296, 19.665], [4.378, 4.842, 20.038], [2.149, 8.159, 18.585], [9.749, 1.25, 22.202], [5.94, 1.25, 23.731], [7.084, 6.5, 23.305], [8.111, 2.893, 19.504], [3.133, 8.25, 23.676], [3.068, 6.605, 19.496], [3.132, 1.251, 23.671], [1.523, 2.769, 18.404], [8.38, 4.751, 23.674], [4.498, 4.751, 22.202], [6.762, 3.131, 17.969], [8.384, 8.25, 23.678], [8.332, 10.001, 21.72], [2.998, 1.135, 15.264], [5.612, 3.0, 21.917], [3.083, 6.5, 21.719], [5.941, 8.252, 23.728], [6.999, 1.385, 12.287], [0.36, 9.999, 21.916], [4.212, 9.948, 17.901], [4.5, 1.25, 22.2], [7.086, 10.0, 23.307], [5.612, 6.502, 21.914], [4.236, 0.974, 13.461], [7.172, 9.27, 18.129], [1.544, 1.21, 13.649], [0.271, 4.622, 18.119], [10.116, 5.466, 14.756], [5.382, 8.02, 13.61], [0.18, 7.858, 12.391], [1.463, 0.621, 16.59], [1.463, 8.917, 16.427], [6.747, 6.639, 18.334], [1.457, 5.359, 16.372], [2.734, 10.304, 12.475], [7.009, 5.347, 10.793], [5.418, 8.163, 17.494], [1.433, 1.507, 9.799], [5.413, 1.399, 18.037], [5.881, 0.409, 10.519], [9.399, 6.493, 17.962]]}, "structure_after_r2SCAN": {"cell_angstrom": [10.5, 10.5, 29.0], "elements": "Si O Si O Si O Si Si O O O Si O Si O O O Si O O O O Si O Si O O O O Si O O O O O O Si Si Si Si Si O O O O O Si O O O O O O O O O Si O O O Si Si O O O Si O Si O O Si Si O O Hf Hf O O Hf O Hf O O O O Hf Hf O Hf O Hf O O Hf O O O O O Hf O Hf O O O O Hf O O O O Hf O O Hf O O Hf Hf O O Hf O Hf Hf O Hf O O O Hf O O O Hf O O O O O O Hf Hf O O O O Dy Dy O O O Dy O O Dy O Dy Na Dy Na O", "tags": "010100001111110111111101100110010010111010000111100000100001010011010010121221122121122112221112211121211111221211112211122212121221221222121222111111111111111111", "positions_angstrom": [[3.743, 9.258, 7.366], [5.203, 3.488, 11.15], [0.996, 9.025, 6.524], [3.696, 1.268, 10.666], [5.669, 6.847, 7.532], [3.729, 0.395, 7.579], [1.188, 6.043, 6.205], [9.689, 3.949, 5.973], [8.737, 0.102, 10.557], [2.905, 7.748, 12.35], [3.659, 6.146, 14.361], [8.717, 1.259, 9.408], [1.465, 7.277, 10.105], [1.449, 4.186, 11.001], [6.398, 7.084, 8.957], [6.882, 9.955, 14.436], [8.215, 5.071, 15.32], [4.207, 6.913, 13.076], [0.284, 4.512, 9.939], [0.972, 2.873, 11.786], [0.171, 3.373, 14.298], [1.659, 5.474, 11.979], [3.985, 4.706, 6.326], [7.027, 2.733, 14.75], [0.439, 2.256, 13.232], [5.349, 4.508, 5.4], [6.988, 3.467, 7.234], [8.754, 2.464, 10.502], [9.582, 1.405, 12.861], [10.188, 5.199, 8.639], [9.614, 4.097, 7.601], [6.946, 7.708, 15.643], [8.946, 6.193, 8.924], [3.477, 3.138, 6.565], [9.327, 5.741, 12.653], [4.702, 2.614, 8.646], [5.874, 4.838, 11.772], [6.838, 8.385, 14.168], [4.098, 2.744, 10.216], [4.295, 1.884, 7.262], [6.871, 4.332, 14.849], [2.595, 9.152, 6.216], [4.532, 5.652, 7.576], [8.241, 4.316, 5.268], [0.747, 9.041, 8.135], [2.759, 3.72, 10.146], [9.107, 7.26, 12.287], [8.289, 7.579, 10.896], [8.18, 8.049, 13.348], [8.18, 1.117, 6.23], [0.695, 7.567, 5.858], [9.844, 1.242, 8.239], [0.072, 10.287, 6.036], [0.232, 5.026, 5.387], [1.617, 9.848, 10.533], [2.716, 5.594, 5.801], [6.854, 4.629, 6.082], [5.634, 1.477, 6.449], [7.288, 1.22, 8.641], [6.408, 4.733, 13.286], [9.772, 1.103, 6.588], [8.481, 1.324, 11.727], [5.046, 8.304, 7.029], [3.22, 8.6, 8.759], [4.712, 5.988, 11.838], [7.651, 6.506, 9.868], [6.85, 6.189, 6.592], [1.72, 8.73, 9.418], [0.929, 5.877, 7.816], [10.278, 2.436, 5.789], [1.517, 7.076, 11.708], [7.044, 1.832, 7.144], [4.921, 1.049, 15.803], [3.127, 2.787, 21.495], [6.047, 1.175, 14.099], [1.878, 6.279, 23.082], [5.981, 4.534, 23.505], [3.068, 3.054, 15.018], [3.146, 9.672, 19.342], [0.731, 4.53, 23.508], [1.878, 2.782, 23.081], [4.074, 1.138, 19.717], [8.376, 2.781, 21.496], [10.164, 7.737, 15.528], [1.453, 0.022, 19.19], [9.79, 8.029, 21.977], [7.128, 2.782, 23.082], [7.086, 0.925, 19.409], [3.428, 4.75, 15.821], [0.734, 8.03, 23.502], [4.54, 8.034, 21.977], [5.655, 9.783, 21.692], [4.154, 3.226, 17.701], [8.712, 7.897, 16.835], [9.11, 7.992, 19.861], [0.733, 1.032, 23.504], [8.375, 6.285, 21.495], [9.597, 1.013, 19.799], [9.592, 4.488, 19.814], [8.404, 9.853, 19.357], [3.174, 4.535, 23.454], [5.761, 4.599, 18.122], [0.404, 6.278, 21.692], [9.486, 2.608, 17.756], [5.645, 4.723, 15.887], [4.126, 6.038, 17.566], [3.041, 3.041, 19.364], [7.08, 4.457, 19.694], [0.406, 2.782, 21.691], [3.125, 9.781, 21.494], [1.883, 4.819, 19.335], [9.791, 4.53, 21.978], [2.72, 9.47, 14.64], [9.697, 9.629, 17.601], [0.298, 1.005, 17.958], [4.379, 7.969, 19.842], [8.425, 1.035, 23.453], [1.877, 9.78, 23.079], [8.333, 6.079, 19.451], [4.411, 4.635, 19.83], [2.183, 7.95, 18.379], [9.791, 1.032, 21.978], [5.983, 1.032, 23.507], [7.127, 6.283, 23.08], [8.158, 2.697, 19.297], [3.175, 8.032, 23.452], [3.087, 6.396, 19.298], [3.175, 1.034, 23.447], [1.555, 2.558, 18.19], [8.422, 4.533, 23.45], [4.54, 4.533, 21.978], [6.798, 2.927, 17.776], [8.426, 8.032, 23.454], [8.375, 9.783, 21.496], [3.009, 1.044, 15.148], [5.654, 2.782, 21.693], [3.126, 6.282, 21.495], [5.984, 8.035, 23.504], [6.971, 1.22, 12.195], [0.402, 9.781, 21.692], [4.221, 9.764, 17.677], [4.543, 1.032, 21.976], [7.129, 9.782, 23.083], [5.654, 6.284, 21.69], [4.243, 0.886, 13.348], [7.189, 9.09, 17.946], [1.54, 1.119, 13.552], [0.31, 4.408, 17.888], [10.168, 5.422, 14.624], [5.416, 7.97, 13.421], [0.204, 7.819, 12.322], [1.46, 0.457, 16.391], [1.465, 8.762, 16.277], [6.808, 6.448, 18.146], [1.519, 5.271, 16.199], [2.739, 10.177, 12.442], [7.023, 5.272, 10.7], [5.423, 7.962, 17.351], [1.433, 1.432, 9.836], [5.464, 1.182, 17.9], [5.823, 0.328, 10.457], [9.462, 6.285, 17.747]]}, "notes_on_the_results": {"known_limit": "Where our DFT code holds a lanthanide's 4f shell in the core, it uses pslibrary's PAW files with an added f projector. That projector was set by agreement with VASP, so a repeat in VASP isn't wholly independent. "}, "run_times": ["melt and quench of 2 cells with the learned potential PET-MAD, 64 runs (162 atoms): 2,286 to 7,151 s each on 4 vCPUs (AMD EPYC, Intel Xeon).", "r²SCAN relaxation in our DFT code, 127 runs (162 atoms): 120 to 1,140 s each on 16 vCPUs (AMD EPYC, Intel Xeon).", "HSE06 single point in our DFT code, 4 runs (162 atoms): 818 to 1,476 s each on 16 vCPUs (Intel Xeon)."]}